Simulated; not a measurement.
{"formula": "C20H15N3O", "space_group": "P-1", "property": "effective masses", "method": {"name": "r²SCAN+rVV10 without spin–orbit coupling or phonons, as the bare bands' conductivity masses, averaged over each edge's carriers at 300 K", "program": "The DFT code and BoltzTraP2 26.3.1"}, "notes": ["A carrier's mass is the harmonic mean over directions.", "The distance to the next band is the least at one k-point, among the states within 0.1 eV of the edge.", "A density-of-states mass gives the effective density of states at 300 K, and can lie under the conductivity mass where a band isn't parabolic.", "Values are capped at 50 mₑ. A heavier mass is only rough, and the interpolation's noise can make it far too light.", "Coordinates of k are in the reciprocal axes of the conventional cell.", "The remaining notes are on the crystal's structure and ground state.", "In a crystal of molecules, the gap in r²SCAN+rVV10 was typically 35 to 45% narrower than by G₀W₀ in our tests."], "structure": {"cell": {"a": 8.844, "b": 9.656, "c": 10.077, "alpha": 86.02, "beta": 69.8, "gamma": 68.4}, "sites": [["C", "2i", 0.0162, 0.0839, 0.2854], ["C", "2i", 0.063, 0.7131, 0.8682], ["C", "2i", 0.0742, 0.8481, 0.8113], ["C", "2i", 0.1107, 0.5322, 0.3347], ["C", "2i", 0.109, 0.2977, 0.2557], ["C", "2i", 0.143, 0.6511, 0.9684], ["C", "2i", 0.1666, 0.9182, 0.8515], ["C", "2i", 0.1905, 0.6161, 0.3707], ["C", "2i", 0.1999, 0.3796, 0.2965], ["C", "2i", 0.2317, 0.7222, 0.0085], ["C", "2i", 0.2443, 0.8551, 0.9495], ["C", "2i", 0.3134, 0.2612, 0.7821], ["C", "2i", 0.3613, 0.5497, 0.3658], ["C", "2i", 0.3658, 0.9726, 0.3338], ["C", "2i", 0.3718, 0.3138, 0.2907], ["C", "2i", 0.3879, 0.2266, 0.6364], ["C", "2i", 0.4011, 0.178, 0.8691], ["C", "2i", 0.4411, 0.9396, 0.1876], ["C", "2i", 0.4521, 0.3991, 0.3238], ["C", "2i", 0.4521, 0.8873, 0.4221], ["H", "2i", 0.0216, 0.4163, 0.6632], ["H", "2i", 0.1219, 0.7346, 0.398], ["H", "2i", 0.1314, 0.5487, 0.014], ["H", "2i", 0.172, 0.0226, 0.8071], ["H", "2i", 0.134, 0.0737, 0.4905], ["H", "2i", 0.1901, 0.3523, 0.8265], ["H", "2i", 0.2927, 0.6749, 0.0864], ["H", "2i", 0.3158, 0.9085, 0.9811], ["H", "2i", 0.3223, 0.29, 0.5662], ["H", "2i", 0.3466, 0.2057, 0.9825], ["H", "2i", 0.3757, 1.0055, 0.1184], ["H", "2i", 0.4241, 0.6159, 0.392], ["H", "2i", 0.3946, 0.9128, 0.5358], ["H", "2i", 0.4446, 0.1969, 0.2578], ["H", "2i", 0.4138, 0.6529, 0.6828], ["O", "2i", 0.0148, 0.9685, 0.3442], ["N", "2i", 0.0241, 0.3595, 0.1712], ["N", "2i", 0.1145, 0.1596, 0.3086], ["N", "2i", 0.2114, 0.0954, 0.396]], "relaxed_in": "r²SCAN+rVV10", "starting_structure": "a measured one from the Crystallography Open Database"}, "values": {"electron_mass_mₑ": 3.9, "electron_masses_by_direction_mₑ": {"at 13° from a": 1.6, "at 7° from [1−1−1]": 9.2, "at 2° from [01−1]": "over 50"}, "electron_density_of_states_mass_mₑ": 5.8, "effective_density_of_conduction_states_at_300_K_per_cm3": 3.5e+20, "conduction_bottom_at": "zone-boundary point k = (0.5, 0, 0)", "distance_to_the_next_conduction_band_eV": 0.01, "hole_mass_mₑ": 26, "hole_masses_by_direction_mₑ": {"at 23° from [1−1−1]": 18, "at 22° from [101]": 29, "at 19° from [11−1]": 37}, "hole_density_of_states_mass_mₑ": 12, "effective_density_of_valence_states_at_300_K_per_cm3": 1e+21, "valence_top_at": "near k = (0.23, −0.4, 0.03)", "distance_to_the_next_valence_band_eV": 0.0}, "ground_state": {"method": "r²SCAN+rVV10", "program": "dft", "energy_above_hull_meV_per_atom": 212, "magnetic_order": "none"}, "notes_on_the_results": {"notes": ["Electrons, whose edge lies at the zone-boundary point k = (0.5, 0, 0): 1.55 mₑ at 13° from a, 9.15 at 7° from [1−1−1] and 60 at 2° from [01−1], with a harmonic mean of 3.89. Their density-of-states mass, with all bands and valleys, is 5.76 mₑ. At the edge's own wavevector, the next band lies 0.14 eV higher. Among the states within 0.1 eV of the edge, that vertical distance falls to about 0.01 eV.", "The remaining notes are on the crystal's structure and ground state.", "Its volume ends 7% smaller than in the measured structure from which it began. The calculation leaves out thermal and zero-point expansion."], "on_the_method": {"known_error": "We have no test on crystals of molecules or on bands as narrow as its electrons' and holes', whose masses depend strongly on the functional, and whose real carriers often hop as small polarons."}}, "run_times": {"this_property": ["r²SCAN+rVV10 single point with band energies, 6 runs (78 atoms, 18 k-points): from 8 s (bands at 1 k-point) to 2.4 min (bands at 320 k-points) on 16 vCPUs, summing to 7.4 min.", "BoltzTraP2, band interpolation and Boltzmann transport (78 atoms, 8 bands, 544 irreducible k-points): 5 s on 4 vCPUs (AMD EPYC).", "Together these used 2.0 vCPU-hours."]}}